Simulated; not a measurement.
{"layers_of": "MeCp", "formula": "C6H7", "series": "Only the coverage changes.", "abbreviations": {"MeCp": "methylcyclopentadienyl, C6H7"}, "face": "Rh(100)", "about": "Part of a network of reactions for the thermal atomic layer deposition of Rh on itself. The slab was cut from the crystal at rev-vdW-DF2's lattice (a = 3.811 Å), and is 7.6 Å thick, with its lowest 60% of atoms held. In rev-vdW-DF2 its surface energy is 14% above that of the lowest face that was tried, (111). In rev-vdW-DF2's tests of this slab with Cl, CO and an adatom, a finer k-mesh than the energies' moved an energy of adsorption by up to 0.01 eV (0.6%), a wider cell (where the site was the same) by 0.007 eV (0.4%), and more held layers by 0.02 eV (1.1%), where the percentages are of those energies' mean size.", "method": "Plane-wave PAW DFT in our DFT code. rev-vdW-DF2 made the structures and vibrations, from starts that learned potentials proposed, and r²SCAN+rVV10, optB88-vdW and RPBE are single points on those structures. optB88-vdW is close kin to rev-vdW-DF2, so their agreement shows little. RPBE has no dispersion, so it binds large fragments too weakly, to the slab and to each other. A star marks what is adsorbed. Energies are electronic, with no zero-point energy unless they say so. PET-MAD ran with D3 dispersion. The slab is Rh80, with its lowest 48 atoms held, in a cell of 1.16 nm² by 27.5 Å, with a dipole correction. Its k-mesh is 2×2 shifted for structures and 3×3 for energies, which are extrapolated from a Gaussian smearing of 0.2 eV. Each energy had a search for lower electronic states. rev-vdW-DF2's also tested for a magnet, and the other methods have spin only where it found one. Each layer is the lowest that was found with every copy whole and touching the slab, and with no atom of the slab over about 1.8 Å from its site. It has to repeat with the cell, so an order that doesn't fit is missed. Copies may not come within bonding distance, of about 1.25 single bonds, except by metal, Si or B atoms, or as bare P. Nothing here tests a layer against breaking up, or against a compound of the film. The cell holds only a few copies, and some counts can't pack evenly in it. So where the binding jumps, and by how much, depends on the cell as well as on the ligand. ", "known_errors": ["Against 9 binding energies of H, O and small molecules on Ru, Rh and Ir, derived from measurements, the mean absolute error was 0.33 eV (29% of the mean size) in rev-vdW-DF2, 0.49 (43%) in r²SCAN+rVV10, 0.33 (29%) in optB88-vdW and 0.29 (25%) in RPBE. In rev-vdW-DF2, all of them were too strong. RPBE's error is mostly that of NH₃ and two alkanes, which it binds too weakly or not at all. In rev-vdW-DF2, 7 differences between them of over 0.2 eV (0.61 on average) were 25% off, and 100% had the right sign. So rev-vdW-DF2 missed our pass mark (0.2 eV and 25%, with differences under 50% off and 85% right in sign). Trends between faces are barely tested. No measured case had a halogen, a precursor or a large ligand, or was on Mo or a compound.", "Against the 7 densest layers seen in vacuum on Ru and Rh, the mean absolute error was 0.10 of a layer (17% of the mean size) in rev-vdW-DF2, 0.14 (23%) in r²SCAN+rVV10, 0.10 (17%) in optB88-vdW and 0.08 (14%) in RPBE. Ours end where one more molecule binds by under 30 kT, partly at assumed temperatures, and Cl's and Br's were 56% and 31% too dense in rev-vdW-DF2, though slow sticking may limit the measured ones. Against 2 measured falls of binding with coverage on Ru, the mean absolute error was 0.18 eV (41% of the mean size) in rev-vdW-DF2, 0.15 (34%) in r²SCAN+rVV10, 0.18 (40%) in optB88-vdW and 0.07 (16%) in RPBE. So rev-vdW-DF2 met our pass mark (20% in the layers, and 0.2 eV and 50% in the falls). No measured case was of a large ligand, or on Mo or a compound.", "For 42 random fragments and faces, a search twice as long from another seed differed by 0.010 eV a copy on average over 216 counts (4% of their mean change with coverage), and 0.24 at worst, where no atom of the slab had moved by over 0.8 Å. Where one had, it was 0.037 eV a copy on average over 69 counts (11% of their mean change with coverage), and 0.23 at worst.", "In 54 random cases with no spin in the narrower cells, VASP's r²SCAN+rVV10 gave the changes in a copy's mean energy with coverage within 0.011 eV of this program's on average (2.4% of their mean size), and 0.05 eV at worst."], "search": "At each count the learned potential PET-MAD began 48 to 96 relaxations, of ordered and random arrangements and of changes to the lowest. Another learned potential also ranked the lowest, with short anneals. DFT relaxed up to 5 of each count, and a lower one may exist.", "reaction": "6 CH4(g) → (MeCp)* + 8.5 H2(g)", "how_to_read": "A further copy's energy is the mean for those added since the row before. Structures have z from the clean slab's highest atom, and leave out H. Distances between copies leave out H.", "clean_face_in_rev-vdW-DF2": {"sides_Å": [[10.78, 0.0], [0.0, 10.78]], "repeats_of_its_smallest_cell": 16, "work_function_eV": 5.37, "highest_atoms_Å": "Rh 1.35 1.35 -1.82; Rh 1.35 4.04 -1.82; Rh 1.35 6.74 -1.82; Rh 1.35 9.43 -1.82; Rh 4.04 1.35 -1.82; Rh 4.04 4.04 -1.82; Rh 4.04 6.74 -1.82; Rh 4.04 9.43 -1.82; Rh 6.74 1.35 -1.82; Rh 6.74 4.04 -1.82; Rh 6.74 6.74 -1.82; Rh 6.74 9.43 -1.82; Rh 9.43 1.35 -1.82; Rh 9.43 4.04 -1.82; Rh 9.43 6.74 -1.82; Rh 9.43 9.43 -1.82; Rh 0.00 0.00 0.00; Rh 0.00 2.70 0.00; Rh 0.00 5.39 0.00; Rh 0.00 8.09 0.00; Rh 2.70 0.00 0.00; Rh 2.70 2.70 0.00; Rh 2.70 5.39 0.00; Rh 2.70 8.09 0.00; Rh 5.39 0.00 0.00; Rh 5.39 2.70 0.00; Rh 5.39 5.39 0.00; Rh 5.39 8.09 0.00; Rh 8.09 0.00 0.00; Rh 8.09 2.69 0.00; Rh 8.08 5.39 0.00; Rh 8.09 8.09 0.00"}, "layers": [{"copies": 1, "per_nm²": 0.9, "each_further_copy_eV": {"rev-vdW-DF2": 3.59, "r²SCAN+rVV10": 4.04, "optB88-vdW": 3.67, "RPBE": 5.91, "range": "2.32 eV, 54% of their mean size (0.45 eV without RPBE)", "signs": "agree"}, "in_rev-vdW-DF2": {"copies_by_their_bonds": {"C to 1 Rh (×5)": 1}, "bonds_to_the_slab_Å": {"C–Rh": "2.13 to 2.32"}, "mean_bader_charge_e": -0.16, "work_function_eV": 4.54, "largest_move_of_a_slab_atom_Å": 0.12, "structure_Å": "C 7.53 4.14 2.90; C 7.24 5.42 2.15; C 5.86 5.95 2.04; C 5.95 7.43 2.01; C 7.38 7.78 2.05; C 8.14 6.54 2.12"}}, {"copies": 2, "per_nm²": 1.7, "each_further_copy_eV": {"rev-vdW-DF2": 3.71, "r²SCAN+rVV10": 4.17, "optB88-vdW": 3.77, "RPBE": 6.11, "range": "2.40 eV, 54% of their mean size (0.46 eV without RPBE)", "signs": "agree"}, "mean_of_all_copies_eV": {"rev-vdW-DF2": 3.65, "r²SCAN+rVV10": 4.11, "optB88-vdW": 3.72, "RPBE": 6.01}, "in_rev-vdW-DF2": {"copies_by_their_bonds": {"C to 1 Rh (×5)": 2}, "bonds_to_the_slab_Å": {"C–Rh": "2.13 to 2.25"}, "to_the_nearest_other_copy_Å": "3.98", "mean_bader_charge_e": -0.24, "work_function_eV": 4.02, "largest_move_of_a_slab_atom_Å": 0.14, "structure_Å": "C 7.38 4.06 2.89; C 7.17 5.36 2.17; C 5.83 5.97 2.04; C 6.00 7.44 2.00; C 7.45 7.72 2.04; C 8.14 6.43 2.12; C 1.99 12.11 2.89; C 1.78 10.81 2.17; C 2.75 9.75 2.12; C 2.06 8.45 2.04; C 0.61 8.73 2.00; C 0.44 10.20 2.04"}}, {"copies": 3, "per_nm²": 2.6, "each_further_copy_eV": {"rev-vdW-DF2": 4.33, "r²SCAN+rVV10": 4.79, "optB88-vdW": 4.41, "RPBE": 7.23, "range": "2.90 eV, 56% of their mean size (0.46 eV without RPBE)", "signs": "agree"}, "mean_of_all_copies_eV": {"rev-vdW-DF2": 3.88, "r²SCAN+rVV10": 4.33, "optB88-vdW": 3.95, "RPBE": 6.42}, "in_rev-vdW-DF2": {"copies_by_their_bonds": {"C to 1 Rh (×4); C to 2 Rh": 2, "C to 1 Rh (×5)": 1}, "bonds_to_the_slab_Å": {"C–Rh": "2.11 to 2.50"}, "to_the_nearest_other_copy_Å": "3.17 to 3.62", "mean_bader_charge_e": -0.3, "work_function_eV": 3.79, "largest_move_of_a_slab_atom_Å": 0.16, "structure_Å": "C 4.04 6.37 2.94; C 2.74 6.44 2.18; C 2.06 7.74 2.03; C 0.60 7.49 1.99; C 0.41 6.02 2.03; C 1.74 5.41 2.14; C 5.23 -0.71 2.99; C 4.68 0.35 2.06; C 3.20 0.47 1.99; C 2.85 1.90 2.02; C 4.08 2.66 2.05; C 5.19 1.74 2.05; C 8.23 3.38 2.98; C 8.77 2.31 2.06; C 10.25 2.18 2.00; C 10.59 0.74 2.03; C 9.35 -0.01 2.07; C 8.25 0.92 2.07"}}, {"copies": 4, "per_nm²": 3.4, "each_further_copy_eV": {"rev-vdW-DF2": 5.44, "r²SCAN+rVV10": 5.94, "optB88-vdW": 5.54, "RPBE": 8.45, "range": "3.01 eV, 47% of their mean size (0.50 eV without RPBE)", "signs": "agree"}, "mean_of_all_copies_eV": {"rev-vdW-DF2": 4.27, "r²SCAN+rVV10": 4.74, "optB88-vdW": 4.35, "RPBE": 6.93}, "in_rev-vdW-DF2": {"copies_by_their_bonds": {"C to 1 Rh (×4); C to 2 Rh": 4}, "bonds_to_the_slab_Å": {"C–Rh": "2.10 to 2.52"}, "to_the_nearest_other_copy_Å": "3.15", "mean_bader_charge_e": -0.34, "work_function_eV": 3.64, "largest_move_of_a_slab_atom_Å": 0.13, "structure_Å": "C -0.42 10.65 3.37; C 0.34 10.16 2.15; C 1.65 10.80 2.01; C 2.67 9.79 2.00; C 2.05 8.47 1.99; C 0.58 8.69 2.02; C 11.21 5.26 3.37; C 10.44 4.77 2.15; C 10.20 3.30 2.02; C 8.73 3.09 1.99; C 8.11 4.41 2.00; C 9.13 5.42 2.01; C 5.64 10.97 3.37; C 6.05 10.21 2.11; C 7.53 10.23 1.95; C 8.01 8.84 1.99; C 6.86 7.98 2.01; C 5.66 8.78 2.04; C 5.14 5.58 3.37; C 4.73 4.82 2.11; C 5.12 3.39 2.04; C 3.92 2.58 2.01; C 2.77 3.45 2.00; C 3.24 4.84 1.95"}}, {"copies": 5, "per_nm²": 4.3, "each_further_copy_eV": {"rev-vdW-DF2": 8.85, "r²SCAN+rVV10": 9.7, "optB88-vdW": 8.58, "RPBE": 10.78, "range": "2.20 eV, 23% of their mean size (1.12 eV without RPBE)", "signs": "agree"}, "mean_of_all_copies_eV": {"rev-vdW-DF2": 5.19, "r²SCAN+rVV10": 5.73, "optB88-vdW": 5.19, "RPBE": 7.7}, "in_rev-vdW-DF2": {"copies_by_their_bonds": {"C to 1 Rh (×4); C to 2 Rh": 2, "C to 1 Rh (×2); H to 1 Rh": 1, "C to 1 Rh": 1, "C to 1 Rh (×5)": 1}, "bonds_to_the_slab_Å": {"C–Rh": "2.09 to 2.43", "H–Rh": "1.97"}, "to_the_nearest_other_copy_Å": "2.88 to 3.24", "mean_bader_charge_e": -0.27, "work_function_eV": 3.92, "largest_move_of_a_slab_atom_Å": 0.14, "structure_Å": "C 7.69 6.50 5.36; C 7.39 7.18 4.07; C 6.14 7.14 3.40; C 6.19 7.95 2.25; C 7.55 8.50 2.17; C 8.24 7.99 3.33; C 8.48 11.46 4.79; C 7.23 11.16 4.02; C 6.15 10.38 4.54; C 5.15 10.28 3.59; C 5.56 11.02 2.40; C 6.86 11.56 2.75; C 2.99 2.43 3.39; C 3.42 3.16 2.13; C 2.90 4.53 1.99; C 4.02 5.45 1.92; C 5.24 4.68 1.95; C 4.90 3.27 1.99; C 2.55 8.01 3.23; C 1.93 8.74 2.05; C 0.46 8.58 1.96; C -0.16 9.90 2.05; C 0.89 10.88 2.06; C 2.18 10.21 1.99; C 10.64 5.53 3.42; C 10.20 4.90 2.11; C 8.71 4.92 1.96; C 8.24 3.54 2.01; C 9.39 2.66 1.99; C 10.59 3.47 1.99"}}], "denser_layers": "The search stopped once further copies bound over 3.5 eV more weakly than a lone one on PET-MAD. Beyond 4 in the cell further copies bind over 3.5 eV more weakly than a lone one in rev-vdW-DF2, so those rows are forced packings. A real layer may saturate well before that.", "whether_the_methods_agree_on_further_copies": {"margin_eV": 0.05, "on_each_member's_sign": {"agree": 5, "disagree": 0}, "on_each_pair's_order": {"agree": 10, "disagree": 0}}, "run_times": ["a search for a fragment's layers with the learned potential PET-MAD (158 atoms): 2,899 s on 16 vCPUs (AMD EPYC).", "anneals by molecular dynamics, and relaxations with a learned potential, and not DFT, 5 runs (93 to 145 atoms): 135 to 163 s each on one shared H100.", "relaxations with a learned potential, and not DFT, 5 runs (93 to 145 atoms): 1 to 3 s each on one shared H100.", "rev-vdW-DF2 relaxation of a slab in our DFT code, 21 runs (80 to 145 atoms): 52 to 1,407 s each on 16 vCPUs (AMD EPYC, Intel Xeon).", "rev-vdW-DF2 single point on a slab in our DFT code, with a search for lower electronic states, 7 runs (80 to 145 atoms): 27 to 996 s each on 16 vCPUs (AMD EPYC, Intel Xeon).", "r²SCAN+rVV10 single point on a slab in our DFT code, with a search for lower electronic states, 6 runs (80 to 145 atoms): 194 to 493 s each on 16 vCPUs (AMD EPYC, Intel Xeon).", "optB88-vdW single point on a slab in our DFT code, with a search for lower electronic states, 6 runs (80 to 145 atoms): 53 to 332 s each on 16 vCPUs (AMD EPYC, Intel Xeon).", "RPBE single point on a slab in our DFT code, with a search for lower electronic states, 6 runs (80 to 145 atoms): 59 to 175 s each on 16 vCPUs (AMD EPYC, Intel Xeon)."]}